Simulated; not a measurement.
{"formula": "ZnS", "space_group": "P6_3mc", "property": "effective masses", "method": {"name": "r²SCAN without spin–orbit coupling or phonons, as the bare bands' conductivity masses, averaged over each edge's carriers at 300 K", "program": "The DFT code and BoltzTraP2 26.3.1", "known_error": "In our tests against HSE06 with spin–orbit coupling, r²SCAN's mean masses were 8% off for the electrons of 12 semiconductors and 13% off for the holes of nine, which were mostly too light."}, "notes": ["A carrier's mass is the harmonic mean over directions.", "The distance to the next band is the least at one k-point, among the states within 0.1 eV of the edge.", "Spin–orbit coupling splits a degenerate valence top, and can make the holes' density-of-states mass lighter.", "The remaining notes are on the crystal's structure and ground state.", "The gap in r²SCAN is typically 20 to 30% too narrow, by our tests."], "caution": "Some of these results are doubtful; see the notes after them.", "structure": {"cell": {"a": 3.811, "c": 49.799}, "sites": [["Zn", "2a", 0, 0, 0], ["Zn", "2a", 0, 0, 0.1252], ["Zn", "2a", 0, 0, 0.3126], ["Zn", "2b", "1/3", "2/3", 0.0626], ["Zn", "2b", "1/3", "2/3", 0.2501], ["Zn", "2b", "1/3", "2/3", 0.4375], ["Zn", "2b", "1/3", "2/3", 0.6876], ["Zn", "2b", "1/3", "2/3", 0.875], ["S", "2a", 0, 0, 0.0469], ["S", "2a", 0, 0, 0.172], ["S", "2a", 0, 0, 0.3594], ["S", "2b", "1/3", "2/3", 0.1095], ["S", "2b", "1/3", "2/3", 0.297], ["S", "2b", "1/3", "2/3", 0.4844], ["S", "2b", "1/3", "2/3", 0.7345], ["S", "2b", "1/3", "2/3", 0.9219]], "relaxed_in": "r²SCAN", "starting_structure": "a measured one from the Crystallography Open Database"}, "values": {"electron_mass_mₑ": 0.2, "electron_masses_by_direction_mₑ": {"in the ab plane": 0.21, "along c": 0.19}, "electron_density_of_states_mass_mₑ": 0.2, "effective_density_of_conduction_states_at_300_K_per_cm3": 2.2e+18, "conduction_bottom_at": "Γ", "distance_to_the_next_conduction_band_eV": 0.0, "hole_mass_mₑ": 1.3, "hole_masses_by_direction_mₑ": {"in the ab plane": 1.1, "along c": 1.6}, "hole_density_of_states_mass_mₑ": 2.0, "effective_density_of_valence_states_at_300_K_per_cm3": 7.2e+19, "valence_top_at": "Γ", "distance_to_the_next_valence_band_eV": 0.0}, "measured": ["Measured on ZnS (phase not stated): electron mass 0.28 m_e (at Γ).", "Measured on ZnS (wurtzite, P63mc): electron mass 0.28 m_e (in the basal plane).", "Measured on ZnS (wurtzite, P63mc): electron mass 0.28 m_e (along c).", "Measured on ZnS (wurtzite, P63mc): electron mass 0.27 m_e (in the basal plane).", "Measured on ZnS (phase not stated): hole mass 0.58 m_e.", "Measured on ZnS (α, P63mc): hole mass 0.5 m_e (in the basal plane).", "Measured on ZnS (hexagonal): hole mass 1.4 m_e (along c, heavy hole).", "Measured on ZnS (phase not stated): hole mass 0.59 m_e.", "Measured on ZnS (phase not stated): hole mass 1.4 m_e (along c).", "Measured on ZnS (hexagonal): hole mass 0.49 m_e (in the basal plane, heavy hole).", "Measured on ZnS (wurtzite, P63mc): hole mass 1.4 m_e (along c, top valence band (Γ9), approximate)."], "ground_state": {"method": "r²SCAN", "program": "dft", "energy_above_hull_meV_per_atom": 0, "magnetic_order": "none"}, "notes_on_the_results": {"notes": ["Two bands meet at the valence top.", "A check of the slopes at some points suggests that the interpolation makes the electrons about 7% too light."]}, "run_times": {"this_property": ["r²SCAN single point with band energies, 6 runs (32 atoms, 36 k-points): from 18 s (bands at 16 k-points) to 2.4 min (bands at 320 k-points) on 16 vCPUs (AMD EPYC), summing to 6.1 min.", "BoltzTraP2, band interpolation and Boltzmann transport (32 atoms, 24 bands, 183 irreducible k-points): 17 s on 4 vCPUs (AMD EPYC).", "Together these used 98 vCPU-minutes."]}}